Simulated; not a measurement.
{"formula": "UNi5Ge3", "space_group": "Pnma", "property": "altermagnetism and spin splitting", "method": {"name": "r²SCAN", "program": "dft", "known_error": "Its classing of a given order agreed with a second analysis for all 137 antiferromagnets in our tests, so it is as sure as the calculated order and structure."}, "notes": ["These values belong to the calculated collinear order, which may well not be the real one, and another order would have others.", "The values leave out spin–orbit coupling.", "The remaining notes are on the crystal's structure and ground state.", "A partly filled 5f shell has several states in r²SCAN, and a calculation can end in one that is up to 0.1 eV per atom above the lowest, with another gap and another ranking of the magnetic orders. In our tests, r²SCAN's volumes for metals with moments on uranium ran from 4% too small to 7% too large.", "The moments on uranium are the spins alone, without the orbital moment, which opposes the spin and is usually as large or larger. The real moments on uranium, and their order, may be quite different, and in many such metals they vanish.", "DFT can miss strong correlation in the 5f bands of uranium, so the real states at the Fermi level may be quite different.", "r²SCAN can give a metal moments that are too large, or that the real one lacks, and can choose the wrong order."], "structure": {"cell": {"a": 19.138, "b": 3.898, "c": 6.685}, "sites": [["U", "4c", 0.1454, 0.25, 0.1211], ["Ni", "4c", 0.0158, 0.25, 0.3879], ["Ni", "4c", 0.1119, 0.25, 0.6483], ["Ni", "4c", 0.2906, 0.25, 0.939], ["Ni", "4c", 0.3019, 0.25, 0.3285], ["Ni", "4c", 0.4957, 0.25, 0.6389], ["Ge", "4c", 0.2336, 0.25, 0.6308], ["Ge", "4c", 0.4125, 0.25, 0.9142], ["Ge", "4c", 0.4277, 0.25, 0.3504]], "relaxed_in": "r²SCAN", "starting_structure": "a measured one from the Crystallography Open Database"}, "values": {"is_altermagnet": false, "largest_spin_moment_within_a_sphere_μB": 2.18, "best_other_order_less_best_altermagnet_meV_per_magnetic_atom": -8.6}, "ground_state": {"method": "r²SCAN", "program": "dft", "energy_above_hull_meV_per_atom": 10, "magnetic_order": "antiferromagnetic"}, "notes_on_the_results": {"notes": ["In the calculated order, spins are opposed in all of the U–U pairs at 3.90 Å and in half at 5.57 Å. The real crystal's pattern can be another.", "It isn't an altermagnet, since a translation takes one spin's atoms to the other's, which makes the two spins' bands the same at every k-point. Of the orders that were searched, the best altermagnet lies 8.6 meV per U higher. That compares the best order of each sort on the structure and k-points of the search's rougher runs, and so leaves out what each gains by relaxing."]}}